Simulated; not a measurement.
{"formula": "Na3NdSc2Te6", "space_group": "C2/m", "property": "point defect", "of": {"defect": "Nd on Sc's site"}, "method": {"name": "r²SCAN+rVV10 supercell at one k-point, searched from several starting structures in PBEsol, corrected for its size, and set against HSE06's band edges, with the 4f electrons of Nd held in the core, as many as Nd³⁺ has", "program": "VASP 6.6.1, with our DFT code for the band edges and the permittivity, and pydefect 0.10.1 for the correction", "known_error": "This sort of defect wasn't checked systematically, but donors' levels deeper than 0.1 eV were 0.4 eV from measured ones on average, and anion vacancies' 0.6 eV; any level at which the 4f shell of Nd gains or loses an electron is missing, and so is any charge that needs one; formation energies were 0.5 eV off for Schottky and Frenkel pairs, nearly all in halides, and a like calculation of neutral oxygen vacancies was 0.8 eV off."}, "notes": ["Charges from +2 to −2 were calculated, in a supercell of 48 atoms whose images lie 11.7 Å apart. There, at one mean-value k-point, away from Γ, VASP relaxed 15 defect structures with PBEsol, and then, with r²SCAN+rVV10, the best at each charge that the defect held. A relaxation stops, often at its first step in the second functional, once it is predicted to gain under 4 meV more in the first or 8 meV in the second, and that gain is counted. One that runs out of steps may have up to 50 meV left. The size correction (after Kumagai and Oba) uses a static permittivity of 10.4 to 19.8 by axis.", "An electron that might trap itself beside it wasn't sought. Only the nearest neighbours are listed, so longer bonds may be left out.", "The remaining notes are on the crystal's structure and ground state.", "Nd is calculated as trivalent, with its 4f electrons held in the core, so their moment and levels are left out. Its PAW file is pslibrary's, regenerated with an added f projector that was set by agreement with VASP.", "Without spin–orbit coupling, a narrow gap in r²SCAN+rVV10 of a compound of Sb, Te, Hg or Tl can be too wide as well as too narrow.", "With spin–orbit coupling a gap in r²SCAN+rVV10 is usually too narrow, so it needn't be nearer the real one than the gap without.", "The ground state's values with spin–orbit coupling are our DFT code's without it, plus the changes that VASP finds in r²SCAN, since our DFT code can't add it with our PAW files that hold 4f electrons in the core."], "caution": "The crystal's structure or ground state is in some doubt; see the notes after the results.", "values": {"host_band_gap_eV": 1.52, "stable_charges": [0], "transition_levels": [], "formation_energy_with_fermi_level_at_valence_band_top_eV": {"0": 0.15}, "formation_energy_with_fermi_level_in_mid_gap_eV": 0.15}, "structure": {"cell": {"a": 7.481, "b": 12.965, "c": 7.824, "beta": 108.7}, "sites": [["Na", "2a", 0, 0, 0], ["Na", "4g", 0, 0.3402, 0], ["Nd", "2d", 0, 0.5, 0.5], ["Sc", "4h", 0, 0.1679, 0.5], ["Te", "4i", 0.2237, 0, 0.7283], ["Te", "8j", 0.2468, 0.1761, 0.2702]], "relaxed_in": "r²SCAN+rVV10", "starting_structure": "a calculated one from the Alexandria database"}, "ground_state": {"method": "r²SCAN+rVV10", "program": "our DFT code", "energy_above_hull_meV_per_atom": 12, "magnetic_order_without_4f_moments": "none"}, "notes_on_the_results": {"notes": ["Aligned by the mean electrostatic potential, HSE06's valence-band top lies 0.20 eV below r²SCAN+rVV10's, and its conduction-band bottom 0.22 eV above r²SCAN+rVV10's, whose gap is 1.10 eV with the supercell's settings. These values leave out spin–orbit coupling, which narrows the ground state's gap by 0.28 eV. The 4f electrons of Nd are held in the core, so any band edge, level or trapping that they would bring is left out. Unless it is said below, a deep level stays put while those edges move, so its depth changes by that edge's shift.", "The defect is neutral at every Fermi level, with no level in the gap.", "At a charge of 0, it has 6 Te at 3.14 Å, where Sc had 6 Te at 2.96 Å.", "These energies put the crystal 12 meV per atom above its competing phases of other formulas, which is within the functional's error, so it is taken as level with them, which narrows the chemical potentials' range or fixes them.", "The remaining notes are on the crystal's structure and ground state.", "The ground state's band edges weren't searched for again with spin–orbit coupling, so its gap with that may be too wide."]}, "run_times": {"this_property": ["Our DFT code, r²SCAN single point, 2 runs (12 atoms): 13 s (3×3×3 k-mesh) and 31 s (108 k-points) on 4 vCPUs (Intel Xeon).", "Our DFT code, r²SCAN single point with band energies (12 atoms, 3×3×3 k-mesh, bands at 69 k-points): 12 s on 16 vCPUs (Intel Xeon).", "Our DFT code, r²SCAN single point with band energies, 3 runs (12 atoms): from 18 s (3×3×3 k-mesh, bands at 15 k-points) to 25 s (3×3×3 k-mesh, bands at 32 k-points) on 4 vCPUs (Intel Xeon), summing to 62 s.", "Our DFT code, HSE06 single point with band energies (12 atoms, 45 k-points, bands at 4 k-points): 3.9 min on 16 vCPUs (Intel Xeon).", "Our DFT code, r²SCAN DFPT Γ-point phonons, permittivity and Born charges with their ground state (12 atoms, 45 k-points, 96-point k-mesh for the field's response in a reduced basis): 13 min on 16 vCPUs (AMD EPYC).", "Our DFT code, r²SCAN DFPT permittivity and Born charges with their ground state (12 atoms, 180 k-points, 640-point k-mesh for the field's response in a reduced basis): 23 min on 16 vCPUs (Intel Xeon).", "pydefect, finite-size charge corrections, 13 runs: 2 to 5 s each on 4 vCPUs, summing to 34 s.", "Its runs, timed or not, include those on the perfect crystal, and any on an element, but not those behind its hull of competing phases."]}}